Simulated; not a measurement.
{"formula": "NaTlNiCl6", "space_group": "P-31c", "property": "magnetic ground state among collinear orders", "method": {"name": "r²SCAN+U+rVV10 (U = 2.4 eV on Ni)", "program": "dft", "known_error": "On oxides and halides with a U in our tests, it told rightly whether a magnet has a net moment or is an antiferromagnet in 158 of 184, missed measured ordered moments by 0.3 μB on average, and gave an order to 10 of 11 that really have none. Its competing phases and elements may have used any of our builds. Put on one zero, their energies agreed within 0.13 meV per atom in nine of ten, but about one magnetic run in fifty ended in another state."}, "notes": ["The moments are spins alone, and a site's is that within a sphere whose radius is about 0.4 of its atom's shortest bond.", "The values with spin–orbit coupling rest on a further run, with no atom moved and the spins started along c. All the others leave it out.", "In our tests on five chlorides and bromides, the gap in r²SCAN with a U was up to 1.5 eV too narrow."], "caution": "Some of these results are doubtful; see the notes after them.", "structure": {"cell": {"a": 6.414, "c": 12.013}, "sites": [["Na", "2b", 0, 0, 0], ["Tl", "2c", "1/3", "2/3", 0.25], ["Ni", "2d", "2/3", "1/3", 0.25], ["Cl", "12i", 0.0226, 0.3677, 0.6324]], "relaxed_in": "r²SCAN+U+rVV10 (U = 2.4 eV on Ni)", "starting_structure": "a calculated one from the Alexandria database"}, "values": {"magnetic_order": "ferromagnetic", "kind_of_order_is_decided_in_this_method": false, "net_moment_μB_per_formula_unit": 2.0, "magnetisation_T": 0.11, "site_moments_μB": {"Ni": 1.69, "Cl": 0.04}, "with_spin_orbit": {"sizes_of_spin_moments_μB": {"Ni": 1.68}, "net_spin_moment_μB_per_formula_unit": 2.0}, "without_it_on_the_same_k_points": {"sizes_of_spin_moments_μB": {"Ni": 1.69}, "net_spin_moment_μB_per_formula_unit": 2.0}, "list_of_orders": [{"order": "spins opposed in 2/3 of the Ni–Ni pairs at 6.41 Å and 2/3 at 7.06 Å", "energy_meV_per_magnetic_atom": -0.1}, {"order": "spins opposed in 2/3 of the Ni–Ni pairs at 6.41 Å and half at 7.06 Å", "energy_meV_per_magnetic_atom": -0.1}, {"order": "spins opposed in 2/3 of the Ni–Ni pairs at 6.41 Å and 1/3 at 7.06 Å", "energy_meV_per_magnetic_atom": -0.1}, {"order": "parallel spins", "energy_meV_per_magnetic_atom": 0}]}, "ground_state": {"method": "r²SCAN+U+rVV10", "program": "dft", "energy_above_hull_meV_per_atom": 2}, "notes_on_the_results": {"notes": ["By their coarse meshes of k-points, the list's energies can be several meV off.", "The lowest orders that were compared lie within 1 meV per magnetic atom of each other, so in this method the crystal would order only below about 10 K, if at all, unless other pairs of spins couple more strongly.", "The magnetic order is undecided, since the lowest states are too close to rank with confidence. One of them has opposed spins and no net moment, and the values are for another.", "This is the lowest state found from seven collinear starts. The list's distances and energies, per Ni, are from rougher runs with fewer k-points, on the structure relaxed from parallel spins. The differences below zero are too small for those runs to tell, and the lowest had no final run. In the rougher runs, an opposed order at −0.1 meV per Ni has a gap in r²SCAN+U+rVV10 that is 0.06 eV wider than parallel spins'. The list leaves out further states, from 0.0 up."]}}